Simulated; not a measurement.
{"formula": "YMgAg6", "space_group": "C2/m", "property": "plasma frequency and Fermi velocity", "method": {"name": "r²SCAN", "program": "The DFT code and BoltzTraP2 26.3.1", "known_error": "In our tests on 28 metals, its plasma frequencies missed the measured ones by 13% in the median and were mostly too high, most of all in the magnets Fe and FeSn, at 1.7 and 2.6 times the measured."}, "notes": ["BoltzTraP2 interpolated the bands from 404 irreducible k-points. The sums over the Fermi surface are at 300 K, without spin–orbit coupling. The plasma frequency is Drude's, unscreened. All electrons are taken to have one mean free path λ, which isn't calculated. Correlations that make electrons heavier are left out."], "structure": {"cell": {"a": 9.3, "b": 4.281, "c": 8.462, "beta": 116.81}, "sites": [["Y", "2a", 0, 0, 0], ["Mg", "2c", 0, 0, 0.5], ["Ag", "4i", 0.2473, 0, 0.8611], ["Ag", "4i", 0.2512, 0, 0.3855], ["Ag", "4i", 0.4936, 0, 0.2565]], "relaxed_in": "r²SCAN", "starting_structure": "a calculated one from the Alexandria database"}, "values": {"plasma_frequency_eV": 5.07, "rms_fermi_velocity_1e5_m_per_s": 6.77, "resistivity_times_mean_free_path_1e-16_ohm_m2": 13.9, "lowest_plasma_frequency_eV": 4.51, "highest_plasma_frequency_eV": 5.37, "resistivity_times_mean_free_path_along_best_axis_1e-16_ohm_m2": 12.6, "resistivity_times_mean_free_path_along_worst_axis_1e-16_ohm_m2": 16.5}, "ground_state": {"method": "r²SCAN", "program": "dft", "energy_above_hull_meV_per_atom": 36, "magnetic_order": "none"}, "notes_on_the_results": {"notes": ["The plasma frequency is 5.37 eV at 13° from a, 5.29 along b and 4.51 at 13° from the normal to the ab plane, with a root mean square of 5.07. On their own k-mesh, these sums have 0.40 states per eV and atom at the Fermi level.", "The resistivity times λ is 12.6 × 10⁻¹⁶ Ω m² at 10° from a, 13.1 along b and 16.5 at 10° from the normal to the ab plane, with a harmonic mean of 13.9."]}, "run_times": {"this_property": ["r²SCAN single point with band energies, 3 runs (8 atoms, 375 k-points): from 12 s (bands at 404 k-points) to 17 s (bands at 320 k-points) on 16 vCPUs (AMD EPYC), summing to 42 s.", "BoltzTraP2, band interpolation and Boltzmann transport, 2 runs (8 atoms, 5 bands): 9 s (134 irreducible k-points) and 9 s (404 irreducible k-points) on 4 vCPUs (AMD EPYC).", "Together these used 12 vCPU-minutes."]}}